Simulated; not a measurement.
{"formula": "BaNd2S4", "space_group": "Pnma", "property": "relaxed structure and formation energy", "method": {"name": "r²SCAN+rVV10", "program": "our DFT code", "known_error": "On compounds with a large volume per atom in our tests, it missed measured formation enthalpies by 0.06 eV per atom and volumes by 1.7% on average. Its competing phases and elements may have used any of our builds. Put on one zero, their energies agreed within 0.13 meV per atom in nine of ten, but about one magnetic run in fifty ended in another state."}, "notes": ["A learned potential took the relaxation's first steps, and DFT finished it. No distortion of lower symmetry was looked for, except any that an order of spins or orbitals brings, so the crystal may be unstable against one.", "The hull is built from a list of measured and predicted phases of these elements, in the same method. Most of those were relaxed by a learned potential and then loosely by DFT, which in a few left the potential's cell as it was.", "A label such as Nd1 counts that element's sites, in the structure's order.", "The formation energy is relative to bcc Ba, double hcp Nd and orthorhombic S₈.", "Nd is calculated as trivalent, with its 4f electrons held in the core, so their moment and levels are left out. Its PAW file is pslibrary's, regenerated with an added f projector that was set by agreement with VASP.", "Holding 4f in the core leaves false steps in formation energy from one lanthanide to the next. The energy above the hull mostly cancels these steps. A frozen 4f shell overstates the lanthanides' contraction. In our r²SCAN tests against measured cells, insulators' volumes were typically 2% too large with Pr or Nd and 1 to 2% too small with Dy to Tm, against 0.5% too large with Y, La or Lu.", "The gap in r²SCAN+rVV10 is typically 20 to 30% too narrow, by our tests."], "caution": "Some of these results are doubtful; see the notes after them.", "structure": {"cell": {"a": 11.938, "b": 4.215, "c": 14.871}, "sites": [["Ba", "4c", 0.2596, 0.25, 0.1575], ["Nd", "4c", 0.0646, 0.25, 0.8911], ["Nd", "4c", 0.0999, 0.25, 0.3997], ["S", "4c", 0.0633, 0.25, 0.5849], ["S", "4c", 0.2776, 0.25, 0.817], ["S", "4c", 0.3544, 0.25, 0.5112], ["S", "4c", 0.4994, 0.25, 0.281]], "relaxed_in": "r²SCAN+rVV10", "before_relaxation": {"source": "a calculated one from the Materials Project", "space_group": "Pnma", "cell": {"a": 12.411, "b": 4.199, "c": 14.942}, "sites": [["Ba", "4c", 0.247, 0.25, 0.1588], ["Nd", "4c", 0.0757, 0.25, 0.8954], ["Nd", "4c", 0.0776, 0.25, 0.3928], ["S", "4c", 0.0771, 0.25, 0.5803], ["S", "4c", 0.2887, 0.25, 0.8254], ["S", "4c", 0.3684, 0.25, 0.5209], ["S", "4c", 0.4839, 0.25, 0.2824]]}}, "values": {"formation_energy_eV_per_atom": -2.452, "energy_above_hull_meV_per_atom": 0, "band_gap_eV": 1.92, "gap_is_direct": true, "least_direct_gap_eV": 1.92, "density_g_per_cm3": 4.92, "volume_Å3_per_atom": 26.72, "magnetic_order_without_4f_moments": "none", "dimensions_of_bonding": 3, "is_polar": false, "nearest_neighbours_Å": {"Nd–S": 2.77, "Ba–S": 3.17}, "neighbours": {"Ba": "8 S at 3.17 to 3.40 Å", "Nd1": "6 S at 2.77 to 2.93 Å [NdS₆ octahedron, angles 85 to 99°]", "Nd2": "7 S (6 at 2.79 to 2.94 and 1 at 3.46 Å)", "S1 and S4": "3 Nd at 2.78 to 2.94 Å and 2 Ba at 3.17 to 3.40 Å", "S2": "3 Nd (1 at 2.77 and 2 at 2.84 Å) and 2 Ba at 3.20 Å", "S3": "4 Nd (1 at 2.90, 2 at 2.93 and 1 at 3.46 Å) and 2 Ba at 3.32 Å"}, "lowest_mixture_of_other_formulas": [{"formula": "Nd2S3", "space_group": "Pnma", "share_of_atoms": 0.714, "formation_energy_eV_per_atom": -2.419, "structure_is_from": "the Materials Project"}, {"formula": "BaS", "space_group": "Fm-3m", "share_of_atoms": 0.286, "formation_energy_eV_per_atom": -2.448, "structure_is_from": "the Materials Project"}], "energy_above_that_mixture_meV_per_atom": -25}, "measured": ["Measured: density 4.83 g/cm³ (CaFe2O4 type, X-ray density)."], "notes_on_the_results": {"notes": ["Through its 8 S, Ba shares faces with 2 Ba and 2 Nd, edges with 7 Nd, and corners with 2 Ba and 6 Nd. Through its 6 S, Nd1 shares edges with 5 Ba and 6 Nd, and corners with 2 Ba and 3 Nd (Nd–S–Nd 131 to 179°). Through its 7 S, Nd2 shares faces with 2 Ba, edges with 2 Ba and 6 Nd, and corners with 4 Ba and 3 Nd.", "Learned potentials relaxed some other structures of this formula and put them higher, and DFT didn't calculate them, so one may still be lower.", "No moments survive from a start with parallel spins.", "The band gap is direct, at Γ."]}, "run_times": {"relaxation_and_ground_state": ["The learned potential PET-OMat, first guess at the structure, which DFT may not use (28 atoms): 8 s on 4 vCPUs (Intel Xeon).", "Our DFT code, r²SCAN+rVV10 single point, 2 runs (28 atoms): 13 s (12 k-points, spin-polarised) and 15 s (60 k-points) on 16 vCPUs (AMD EPYC).", "Our DFT code, r²SCAN+rVV10 relaxation (28 atoms, 12 k-points, 7 steps): 25 s on 16 vCPUs (AMD EPYC).", "Our DFT code, r²SCAN+rVV10 single point with band energies, 2 runs (28 atoms, 12 k-points): 12 s (bands at 4 k-points) and 30 s (bands at 45 k-points) on 16 vCPUs (AMD EPYC).", "Together these used 26 vCPU-minutes."]}}